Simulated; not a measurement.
{"formula": "K4PuO5", "space_group": "P-1", "property": "band gap", "method": {"name": "HSE06, without phonons or spin–orbit coupling", "program": "dft", "known_error": "We have no test on such magnets, and in our tests on four magnetic dioxides of actinides HSE06 missed the measured gap by 0.3 eV on average."}, "notes": ["The least direct gap is taken within one spin.", "Spin–orbit coupling, which is left out, splits a partly filled f shell, and may change this gap markedly.", "Coordinates of k are in the reciprocal axes of the conventional cell.", "The remaining notes are on the crystal's structure and ground state.", "A partly filled 5f shell has several states in r²SCAN, and a calculation can end in one that is up to 0.1 eV per atom above the lowest, with another gap and another ranking of the magnetic orders.", "r²SCAN puts the filled 5f levels of plutonium too high and the empty ones too low, so the real gap may be much wider than r²SCAN's, as it was by 1.5 to 2 eV in our tests of three dioxides.", "r²SCAN can choose the wrong magnetic order, or give one to a crystal that really has none."], "caution": "The crystal's structure or ground state is in some doubt; see the notes after the results.", "structure": {"cell": {"a": 6.434, "b": 6.437, "c": 9.648, "alpha": 108.96, "beta": 101.46, "gamma": 102.01}, "sites": [["K", "1a", 0, 0, 0], ["K", "1f", 0.5, 0, 0.5], ["K", "2i", 0.0039, 0.3924, 0.8016], ["K", "2i", 0.0191, 0.7969, 0.5952], ["K", "2i", 0.4994, 0.7996, 0.0953], ["Pu", "2i", 0.4933, 0.4061, 0.3054], ["O", "2i", 0.2866, 0.4065, 0.109], ["O", "2i", 0.2947, 0.0998, 0.2662], ["O", "2i", 0.3036, 0.7435, 0.8064], ["O", "2i", 0.3045, 0.2897, 0.6576], ["O", "2i", 0.314, 0.57, 0.4611]], "relaxed_in": "r²SCAN", "starting_structure": "a guess, made by putting other elements into another crystal's structure, and relaxing or resizing it with learned potentials"}, "values": {"band_gap_eV": 2.34, "gap_type": "indirect", "valence_top_at": "zone-boundary point k = (0.5, −0.5, 0.5)", "conduction_bottom_at": "zone-boundary point k = (0.5, 0, −0.5)", "least_direct_gap_eV": 2.37, "least_direct_gap_at": "zone-boundary point k = (0.5, −0.5, 0.5)", "band_gap_with_spin_orbit_eV": null}, "ground_state": {"method": "r²SCAN", "program": "dft", "energy_above_hull_meV_per_atom": 6, "band_gap_eV": 0.8, "band_gap_with_spin_orbit_eV": 0.72, "magnetic_order": "ferromagnetic", "kind_of_order_is_decided_in_this_method": false}, "notes_on_the_results": {"notes": ["Both edges belong to the majority spin.", "HSE06 with spin–orbit coupling isn't set up here for magnets. The change that the coupling makes in r²SCAN would leave a gap of 2.26 eV, but what it does to this partly filled shell there needn't hold in HSE06.", "The remaining notes are on the crystal's structure and ground state.", "The ground state's moments on plutonium are the spins alone, without the orbital moments that spin–orbit coupling brings. The real moments on plutonium, and their order, may be quite different, or they may vanish.", "The magnetic order is undecided, since the lowest states are too close to rank with confidence."]}, "run_times": {"this_property": ["HSE06 single point with band energies, 2 runs (20 atoms, 24 k-points, bands at 6 k-points, spin-polarised): 8.9 to 13 min each on 16 vCPUs (Intel Xeon).", "PBEsol+U single point, 2 runs (20 atoms, 12 k-points, spin-polarised): 27 to 52 s each on 4 vCPUs (Intel Xeon).", "PBEsol+U search for the lowest filling of the orbitals (20 atoms, 12 k-points, spin-polarised, light settings): 2.5 min on 4 vCPUs (Intel Xeon).", "Together these used 6.1 vCPU-hours."]}}